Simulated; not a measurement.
{"formula": "NiPdCuSb", "space_group": "F-43m", "property": "Bader charges", "method": {"name": "r²SCAN, with Bader's analysis of the density", "program": "our DFT code", "known_error": "In our tests on over 100 crystals, our DFT code's and VASP's mean charges of an element differed by 0.01 e in the median, and by about 0.3 e at most, in perchlorates, where our DFT code's match a calculation with all the electrons."}, "notes": ["A Bader charge is not an oxidation state: in a salt it's usually smaller, and in an alloy it also counts how the atoms share the space.", "Our own script averages the atoms' charges, and gives any maximum of the density on a bond between two like atoms of a non-metal or metalloid to those atoms.", "Electrons between the atoms, as in an electride, count as an atom's unless the density has a maximum there.", "The values leave out spin–orbit coupling."], "structure": {"cell": {"a": 6.137}, "sites": [["Ni", "4a", 0, 0, 0], ["Pd", "4b", 0.5, 0.5, 0.5], ["Cu", "4c", 0.25, 0.25, 0.25], ["Sb", "4d", 0.75, 0.75, 0.75]], "relaxed_in": "r²SCAN", "starting_structure": "a calculated one from the Alexandria database"}, "values": {"mean_charges_e": {"Ni": -0.06, "Pd": -0.46, "Cu": 0.19, "Sb": 0.32}, "mean_basin_volumes_Å3": {"Ni": 12.3, "Pd": 16.0, "Cu": 11.7, "Sb": 17.8}}, "ground_state": {"method": "r²SCAN", "program": "our DFT code", "energy_above_hull_meV_per_atom": 115, "magnetic_order": "none"}, "run_times": {"this_property": ["Our DFT code, r²SCAN single point with Bader charges (4 atoms, 15×15×15 k-mesh): 17 s on 4 vCPUs (AMD EPYC)."]}}